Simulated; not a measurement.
{"formula": "CsBiSnI6", "space_group": "P312", "property": "effective masses", "method": {"name": "r²SCAN+rVV10 without spin–orbit coupling or phonons, as the bare bands' conductivity masses, averaged over each edge's carriers at 300 K", "program": "The DFT code and BoltzTraP2 26.3.1"}, "notes": ["A carrier's mass is the harmonic mean over directions.", "The distance to the next band is the least at one k-point, among the states within 0.1 eV of the edge.", "Spin–orbit coupling on its heavy atoms can change the masses markedly.", "Coordinates of k are in the reciprocal axes of the conventional cell.", "The remaining notes are on the crystal's structure and ground state.", "Without spin–orbit coupling, the gap in r²SCAN+rVV10 of a compound of Pb, Bi or Po can be far wider than the real one, as it is in PbTe and Bi₂Te₃.", "With spin–orbit coupling a gap in r²SCAN+rVV10 is usually too narrow, so it needn't be nearer the real one than the gap without."], "caution": "Some of these results are doubtful; see the notes after them.", "values": {"electron_mass_mₑ": 1.4, "electron_masses_by_direction_mₑ": {"in the ab plane": 1.9, "along c": 0.94}, "electron_density_of_states_mass_mₑ": 2.7, "effective_density_of_conduction_states_at_300_K_per_cm3": 1.1e+20, "conduction_bottom_at": "near k = (0.67, −0.33, 0.24)", "distance_to_the_next_conduction_band_eV": 0.06, "hole_mass_mₑ": 4.5, "hole_masses_by_direction_mₑ": {"in the ab plane": 4.7, "along c": 4.1}, "hole_density_of_states_mass_mₑ": 4.9, "effective_density_of_valence_states_at_300_K_per_cm3": 2.7e+20, "valence_top_at": "near k = (0.67, −0.33, 0.24)", "distance_to_the_next_valence_band_eV": 0.69}, "structure": {"cell": {"a": 8.085, "c": 7.937}, "sites": [["Cs", "1a", 0, 0, 0], ["Bi", "1d", "1/3", "2/3", 0.5], ["Sn", "1f", "2/3", "1/3", 0.5], ["I", "6l", 0.0077, 0.3875, 0.265]], "relaxed_in": "r²SCAN+rVV10", "starting_structure": "a calculated one from the Alexandria database"}, "ground_state": {"method": "r²SCAN+rVV10", "program": "dft", "energy_above_hull_meV_per_atom": 58, "magnetic_order": "none"}, "notes_on_the_results": {"on_the_method": {"known_error": "We have no test on bands as narrow as its holes', whose masses depend strongly on the functional, and whose real carriers often hop as small polarons."}}, "run_times": {"this_property": ["r²SCAN+rVV10 single point with band energies, 2 runs (9 atoms, 3×3×3 k-mesh): 15 s (bands at 2 k-points) and 29 s (bands at 24 k-points) on 4 vCPUs (Intel Xeon).", "r²SCAN+rVV10 single point with band energies, 4 runs (9 atoms, 3×3×3 k-mesh): from 40 s (bands at 118 k-points) to 74 s (bands at 320 k-points) on 16 vCPUs (Intel Xeon), summing to 4.0 min.", "BoltzTraP2, band interpolation and Boltzmann transport (9 atoms, 4 bands, 252 irreducible k-points): 5 s on 4 vCPUs (AMD EPYC).", "Together these used 68 vCPU-minutes."]}}